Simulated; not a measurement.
{"material": "amorphous SiO₂/largely crystalline HfO₂ with an oxide layer of 50% Ga and 50% Sr", "family": "dipole layers between amorphous silica and largely crystalline hafnia", "design": {"dopant": "Sr", "codopant": "Ga", "share": 50}, "added_cations_1e14_per_cm2": {"Ga": 3.63, "Sr": 3.63}, "method": "Learned potentials made this structure. NEP89 quenched the two films, and PET-MAD relaxed them, and then, with every mass set to 25 u, melted the middle of the stack at 5000 K, held it at 3200 K for 4.5 ps, cooled it to 1400 K in 9 ps and then to 100 K, and relaxed it. r²SCAN at 500 eV (PAW, Γ point, dipole correction) then relaxed it for up to 12 steps, towards 0.12 eV/Å. Atoms tagged 0 stayed where the potentials put them, and those tagged 2 moved as one body. The undoped stacks' and crystalline oxides' values were calculated beforehand in the DFT code, with the same PAW files. A threshold shift is the vacuum step of a blank, which is the same stack with a layer of HfO₂, less this stack's.", "check_against_measurements": "This method missed its check: for six elements, differences between mean shifts were 0.32 V off, where 0.25 was allowed and predicting no change gives 0.44. That supports a large change's direction, and not its size. The other quantities are unchecked. No measured shift was compared for Ga. Measured with Sr alone, in other stacks: the most negative of five caps of unknown dose (Kirsch et al., Applied Physics Letters, 2008), whose shifts were 0.25 to 0.6 V in size (Sivasubramani et al., VLSI Symposium 2007).", "limits": "There is no silicon channel, gate metal or fixed charge, and the layer was put at the interface by hand. The potentials have no explicit long-range electrostatics. PET-MAD's energies favour large dipoles more than r²SCAN's do, so it probably exaggerates differences between layers. The slab's free faces can set its gap. The melt's height is fixed by an assumed volume for each oxide, which the added thickness mostly repeats.", "note": "This is one small glass. Its step scatters from glass to glass by 0.6 to 1.2 V, depending on the layer, so only the mean of many is a prediction. A state's shares are as the DFT code divides it among the atoms, and another division would give other shares.", "zero_of_the_shifts": "The blank only adds HfO₂ to HfO₂, which should shift nothing, yet its vacuum step lies 0.26 ± 0.05 V from that of the stack with no layer, for an unknown cause. So the zero of these shifts is unsure by about that much, and those from the blank were mostly more negative than the measured ones.", "threshold_shift_of_all_cells_V": {"mean": -0.615, "standard_error": 0.08, "cells": 128, "mean_from_the_stack_with_no_layer": -0.35}, "r2SCAN": {"vacuum_step_hafnia_less_silica_eV": -1.26, "slab_gap_eV": 4.14, "highest_filled_state_shares": {"O": 0.94, "Si": 0.01, "Hf": 0.04, "Ga": 0.0, "Sr": 0.0}, "lowest_empty_state_shares": {"O": 0.59, "Si": 0.04, "Hf": 0.1, "Ga": 0.23, "Sr": 0.04}, "threshold_shift_V": 0.262, "largest_force_left_eV_per_angstrom": 0.069, "dopants": {"Ga": {"effective_coordination_number": 3.95, "oxygen_bond_angstrom": 1.862, "share_of_its_oxygens_on_Si": 0.57, "share_of_its_oxygens_on_Hf": 0.43}, "Sr": {"effective_coordination_number": 5.97, "oxygen_bond_angstrom": 2.574, "share_of_its_oxygens_on_Si": 0.48, "share_of_its_oxygens_on_Hf": 0.72}}, "Si_O_Si_bridges": 41, "oxygens_on_one_Si": 14, "O_O_bonds": 0}, "structure_from_the_learned_potentials": {"cell_angstrom": [10.5, 10.5, 29.0], "elements": "O O Si Si Si Si O Si O O O Si O O O O O O O O Si Si Si Si O O O O O O O Si O O O O O O Si O Si O O O Si Si Si Si O O Si Si Si O O O Si O O O O O O Si Si Si O O O O O O Hf O O O Hf O Hf O O Hf Hf O Hf O O O O Hf O Hf Hf O O O O O O O O O O O O O O O O Hf O O Hf Hf O Hf O O O O Hf Hf Hf O Hf Hf Hf Hf O O O O O O Hf O O O O Hf Hf O O Hf Ga Sr Sr Ga O O O O Ga O O O Sr O Ga O Sr O", "tags": "010000111110011101010010010000100010011011011011111011111011000100110000112111222221222122211122112221212111111212222112121212211211222112112121111111111111111111", "positions_angstrom": [[1.488, 1.186, 7.052], [3.427, 1.445, 9.91], [5.208, 3.607, 6.396], [2.001, 6.512, 8.617], [0.108, 1.765, 7.746], [2.524, 10.424, 6.826], [1.356, 2.984, 11.012], [8.213, 1.346, 12.127], [3.312, 2.204, 12.448], [5.24, 9.329, 12.913], [6.879, 2.322, 11.92], [10.142, 4.735, 8.046], [2.964, 9.984, 8.344], [9.358, 8.372, 10.553], [4.624, 9.727, 10.413], [8.046, 1.025, 13.717], [0.076, 7.246, 5.252], [10.032, 9.309, 12.95], [6.92, 10.474, 6.264], [0.584, 4.923, 17.411], [5.449, 0.636, 6.598], [6.545, 5.991, 6.537], [4.518, 5.105, 13.522], [3.738, 6.014, 6.261], [5.057, 3.62, 8.012], [6.752, 4.086, 10.078], [7.717, 6.801, 5.781], [5.443, 2.107, 5.919], [2.614, 6.814, 5.428], [1.752, 9.341, 5.894], [2.421, 6.841, 10.136], [5.653, 4.68, 9.075], [9.348, 0.839, 7.237], [1.266, 7.563, 7.62], [6.808, 8.474, 10.718], [9.539, 5.99, 7.225], [3.376, 6.123, 7.846], [4.588, 7.341, 11.475], [8.703, 5.575, 13.384], [9.103, 8.836, 6.367], [5.378, 8.729, 11.403], [0.078, 1.627, 9.334], [10.342, 3.314, 7.266], [9.482, 2.258, 11.66], [6.891, 3.943, 11.671], [9.23, 7.217, 6.181], [2.458, 1.689, 11.215], [1.462, 0.803, 16.069], [4.447, 5.167, 10.021], [9.618, 4.072, 9.549], [10.336, 2.84, 10.396], [4.172, 0.146, 9.223], [3.627, 6.15, 10.989], [8.269, 4.591, 12.181], [8.57, 7.107, 12.834], [0.557, 6.99, 12.26], [9.777, 7.968, 12.097], [7.96, 9.428, 8.461], [1.671, 0.343, 11.662], [8.082, 0.178, 10.99], [6.523, 4.466, 5.97], [3.907, 4.44, 5.833], [3.986, 0.092, 6.078], [8.079, 9.289, 10.115], [1.427, 7.761, 6.004], [8.323, 10.082, 7.035], [5.721, 4.603, 12.527], [3.259, 5.385, 12.39], [5.176, 6.732, 6.07], [1.083, 5.178, 8.657], [6.45, 5.825, 8.188], [5.37, 0.556, 8.217], [7.635, 2.31, 19.618], [4.877, 6.56, 14.173], [7.558, 4.323, 21.926], [8.25, 5.971, 17.321], [8.173, 9.705, 18.426], [9.458, 5.664, 20.057], [7.558, 8.104, 23.305], [0.563, 6.857, 21.723], [4.058, 4.329, 21.935], [5.809, 5.44, 22.209], [4.056, 8.107, 23.31], [4.927, 2.355, 18.85], [5.808, 0.195, 22.217], [0.558, 4.328, 21.935], [9.308, 1.558, 23.697], [7.18, 8.026, 18.684], [2.307, 1.563, 23.705], [4.058, 2.859, 23.329], [5.808, 1.56, 23.695], [0.548, 4.46, 19.388], [7.642, 6.048, 19.225], [1.728, 2.932, 19.51], [2.308, 9.255, 23.741], [2.308, 4.007, 23.748], [9.978, 8.894, 18.175], [0.614, 1.225, 17.398], [9.304, 4.003, 23.747], [0.561, 9.582, 21.925], [4.05, 1.61, 21.742], [4.172, 6.712, 17.515], [2.306, 6.813, 23.688], [4.675, 8.823, 15.675], [7.556, 1.605, 21.74], [7.727, 1.238, 17.984], [7.261, 4.061, 19.012], [3.453, 4.034, 17.273], [3.99, 0.285, 17.668], [4.376, 2.34, 16.916], [0.727, 0.798, 14.614], [4.046, 6.858, 21.724], [7.92, 1.312, 15.815], [0.56, 8.105, 23.31], [5.81, 9.251, 23.737], [2.308, 0.201, 22.222], [7.558, 9.578, 21.918], [2.146, 0.206, 20.072], [1.773, 9.698, 16.395], [4.056, 9.582, 21.925], [3.503, 8.824, 17.244], [0.558, 2.858, 23.329], [4.199, 0.719, 19.612], [9.309, 6.808, 23.677], [0.532, 1.367, 19.416], [9.308, 5.439, 22.209], [2.308, 5.445, 22.214], [4.072, 6.663, 19.544], [5.751, 5.824, 20.072], [5.811, 4.005, 23.747], [2.129, 5.806, 14.904], [3.756, 8.608, 19.299], [5.806, 6.811, 23.675], [0.56, 1.61, 21.742], [7.558, 2.856, 23.325], [10.29, 7.332, 15.384], [9.275, 0.266, 20.011], [9.307, 9.248, 23.735], [9.63, 2.917, 19.573], [9.334, 4.918, 16.04], [9.31, 0.195, 22.218], [8.046, 9.832, 16.397], [7.556, 6.852, 21.721], [2.501, 5.626, 16.794], [1.07, 7.024, 14.017], [6.929, 7.562, 15.777], [1.064, 8.243, 19.83], [0.376, 8.398, 16.689], [6.021, 1.87, 15.814], [7.807, 5.507, 14.739], [2.246, 5.758, 19.917], [1.82, 7.502, 17.512], [4.121, 8.251, 14.005], [2.274, 8.574, 13.813], [6.021, 0.251, 20.123], [8.938, 3.013, 16.035], [1.771, 3.515, 13.714], [4.166, 3.905, 14.505], [1.142, 10.091, 13.224], [10.123, 5.03, 14.033], [5.156, 1.477, 13.551], [2.792, 1.694, 15.803]]}, "structure_after_r2SCAN": {"cell_angstrom": [10.5, 10.5, 29.0], "elements": "O O Si Si Si Si O Si O O O Si O O O O O O O O Si Si Si Si O O O O O O O Si O O O O O O Si O Si O O O Si Si Si Si O O Si Si Si O O O Si O O O O O O Si Si Si O O O O O O Hf O O O Hf O Hf O O Hf Hf O Hf O O O O Hf O Hf Hf O O O O O O O O O O O O O O O O Hf O O Hf Hf O Hf O O O O Hf Hf Hf O Hf Hf Hf Hf O O O O O O Hf O O O O Hf Hf O O Hf Ga Sr Sr Ga O O O O Ga O O O Sr O Ga O Sr O", "tags": "010000111110011101010010010000100010011011011011111011111011000100110000112111222221222122211122112221212111111212222112121212211211222112112121111111111111111111", "positions_angstrom": [[1.488, 1.186, 7.052], [3.525, 1.489, 9.899], [5.208, 3.607, 6.396], [2.001, 6.512, 8.617], [0.108, 1.765, 7.746], [2.524, 10.424, 6.826], [1.452, 3.053, 10.976], [8.276, 1.454, 12.083], [3.474, 2.337, 12.425], [5.389, 9.354, 12.786], [6.957, 2.465, 11.952], [10.142, 4.735, 8.046], [2.964, 9.984, 8.344], [9.525, 8.647, 10.455], [4.665, 9.671, 10.342], [8.161, 1.124, 13.657], [0.076, 7.246, 5.252], [10.113, 9.542, 12.897], [6.92, 10.474, 6.264], [0.831, 5.407, 17.27], [5.449, 0.636, 6.598], [6.545, 5.991, 6.537], [4.654, 5.274, 13.528], [3.738, 6.014, 6.261], [5.057, 3.62, 8.012], [6.786, 4.148, 10.079], [7.717, 6.801, 5.781], [5.443, 2.107, 5.919], [2.614, 6.814, 5.428], [1.752, 9.341, 5.894], [2.464, 6.833, 10.127], [5.653, 4.68, 9.075], [9.348, 0.839, 7.237], [1.266, 7.563, 7.62], [6.94, 8.49, 10.679], [9.539, 5.99, 7.225], [3.376, 6.123, 7.846], [4.718, 7.315, 11.376], [8.831, 5.825, 13.239], [9.103, 8.836, 6.367], [5.487, 8.71, 11.303], [0.124, 1.651, 9.334], [10.342, 3.314, 7.266], [9.57, 2.328, 11.642], [6.976, 4.076, 11.672], [9.23, 7.217, 6.181], [2.596, 1.802, 11.21], [1.588, 1.202, 15.917], [4.426, 5.105, 10.017], [9.642, 4.089, 9.55], [10.422, 2.883, 10.376], [4.172, 0.146, 9.223], [3.685, 6.16, 10.965], [8.371, 4.73, 12.143], [8.723, 7.312, 12.6], [0.755, 7.311, 12.114], [9.94, 8.228, 11.982], [7.96, 9.428, 8.461], [1.835, 0.447, 11.642], [8.039, 0.307, 10.937], [6.523, 4.466, 5.97], [3.907, 4.44, 5.833], [3.986, 0.092, 6.078], [8.14, 9.403, 10.086], [1.427, 7.761, 6.004], [8.323, 10.082, 7.035], [5.852, 4.819, 12.524], [3.367, 5.456, 12.411], [5.176, 6.732, 6.07], [1.083, 5.178, 8.657], [6.45, 5.825, 8.188], [5.37, 0.556, 8.217], [8.001, 2.8, 19.419], [4.948, 6.746, 14.176], [7.931, 4.932, 21.703], [8.494, 6.423, 17.149], [8.416, 10.182, 18.269], [9.8, 6.237, 19.854], [7.931, 8.713, 23.082], [0.936, 7.466, 21.501], [4.431, 4.938, 21.713], [6.182, 6.049, 21.986], [4.429, 8.716, 23.088], [5.185, 2.879, 18.457], [6.181, 0.805, 21.995], [0.931, 4.937, 21.712], [9.681, 2.167, 23.475], [7.401, 8.506, 18.508], [2.68, 2.172, 23.482], [4.431, 3.468, 23.106], [6.181, 2.169, 23.472], [0.89, 5.007, 19.245], [7.961, 6.544, 19.053], [2.074, 3.48, 19.262], [2.681, 9.864, 23.519], [2.681, 4.617, 23.525], [10.177, 9.284, 18.0], [0.768, 1.664, 17.232], [9.677, 4.612, 23.524], [0.934, 10.191, 21.702], [4.423, 2.219, 21.519], [4.453, 7.252, 17.294], [2.68, 7.422, 23.466], [4.856, 9.296, 15.419], [7.93, 2.214, 21.517], [8.088, 1.732, 17.78], [7.581, 4.556, 18.882], [3.683, 4.558, 17.153], [4.24, 0.79, 17.377], [4.549, 2.898, 16.535], [0.829, 1.112, 14.477], [4.419, 7.467, 21.502], [8.143, 1.728, 15.677], [0.933, 8.714, 23.087], [6.183, 9.86, 23.514], [2.681, 0.81, 22.0], [7.931, 10.187, 21.696], [2.508, 0.792, 19.846], [1.952, 10.126, 16.25], [4.429, 10.192, 21.702], [3.741, 9.337, 17.039], [0.931, 3.467, 23.107], [4.55, 1.288, 19.301], [9.682, 7.417, 23.454], [0.868, 1.933, 19.231], [9.681, 6.048, 21.986], [2.681, 6.054, 21.991], [4.416, 7.226, 19.322], [6.079, 6.371, 19.875], [6.184, 4.614, 23.525], [2.283, 6.017, 14.774], [4.069, 9.169, 19.071], [6.179, 7.42, 23.453], [0.933, 2.219, 21.52], [7.931, 3.465, 23.103], [10.484, 7.598, 15.301], [9.636, 0.802, 19.814], [9.68, 9.858, 23.512], [9.973, 3.47, 19.4], [9.59, 5.36, 15.902], [9.682, 0.804, 21.995], [8.206, 10.235, 16.276], [7.929, 7.461, 21.498], [2.735, 6.104, 16.648], [1.173, 7.177, 13.881], [7.102, 7.952, 15.696], [1.378, 8.856, 19.62], [0.584, 8.754, 16.533], [6.252, 2.226, 15.591], [8.002, 5.869, 14.627], [2.604, 6.316, 19.716], [2.079, 7.974, 17.356], [4.213, 8.423, 13.921], [2.382, 8.777, 13.788], [6.412, 0.891, 19.862], [9.21, 3.441, 15.792], [1.89, 3.677, 13.673], [4.391, 4.085, 14.564], [1.238, 10.276, 13.2], [10.315, 5.398, 13.843], [5.289, 1.338, 13.505], [2.865, 2.149, 15.618]]}, "run_times": ["melt and quench of 2 cells with the learned potential PET-MAD, 64 runs (162 atoms): 2,303 to 5,479 s each on 4 vCPUs (AMD EPYC, Intel Xeon).", "r²SCAN relaxation, 128 runs (162 atoms): 106 to 926 s each on 16 vCPUs (AMD EPYC, Intel Xeon).", "HSE06 single point, 4 runs (162 atoms): 407 to 569 s each on 16 vCPUs (AMD EPYC)."]}